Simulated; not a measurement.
{"formula": "AgGaO2", "space_group": "Pna2_1", "property": "lattice thermal conductivity", "of": {"temperature_K": 300}, "method": {"name": "the phonons' Boltzmann equation with three-phonon, four-phonon and isotope scattering, and wave-like tunnelling between branches, on forces from r²SCAN", "program": "The DFT code, phono3py 4.13 and FourPhonon 1.3, with our own scripts for the force constants", "known_error": "In our test of r²SCAN near 300 K on 7 crystals with such strongly damped phonons, it was typically a factor of 1.4 from the measured value, and mostly too low."}, "notes": ["The conductivity is a mean over directions, for the perfect lattice as it is at 0 K, whether or not that survives to this temperature.", "The force constants were fitted to the forces in 86 randomly displaced supercells, with Born charges found by perturbation theory with r²SCAN.", "The strongest bonds set the cubic forces' share, which says little of a loosely held atom.", "The carriers' medians are weighted by the heat that each mode carries, and that of the free path needn't be the product of the other two. These medians follow whichever modes still carry the heat, so more scattering can raise them.", "Branches are counted from the lowest at each wavevector.", "The phonons' mesh has 567 wavevectors, and a listed mode's share of the heat is that of all its equivalent wavevectors together. The modes nearest Γ also stand for the longer waves that the mesh misses, so their shares, and those of the lowest frequencies, depend on the mesh. The four-phonon rates are sampled at random, so the lifetime and share of a mode that is scattered mostly that way can be far off.", "Tunnelling between branches is in the conductivity, and is left out of the shares of the heat and of the medians.", "The grains' walls are taken to scatter every phonon. The values by axis within one grain have the bulk crystal's tunnelling.", "Wavevectors q are in the reciprocal axes of the conventional cell.", "The remaining notes are on the crystal's structure and ground state.", "A real form can lie above another if it is made at high pressure or temperature. DFT can also misrank two forms, as r²SCAN puts rutile above anatase, and hcp Co above bcc.", "r²SCAN puts Cu's and Ag's filled d levels too high, so such a compound's gap is typically 0.8 to 1.5 eV too narrow, and can close."], "caution": "Some of these results are doubtful; see the notes after them.", "structure": {"cell": {"a": 5.531, "b": 7.161, "c": 5.504}, "sites": [["Ag", "4a", 0.0479, 0.1292, 0], ["Ga", "4a", 0.0624, 0.6243, 0.0035], ["O", "4a", 0.0395, 0.5814, 0.3327], ["O", "4a", 0.1173, 0.1669, 0.4267]], "relaxed_in": "r²SCAN", "starting_structure": "a measured one from the Crystallography Open Database"}, "values": {"conductivity_W_per_m_K": 0.88, "conductivity_by_axis_W_per_m_K": {"a": 0.74, "b": 1.0, "c": 0.88}, "isotopically_pure_conductivity_W_per_m_K": 0.89, "conductivity_in_100_nm_grains_W_per_m_K": 0.84, "conductivity_by_axis_within_one_100_nm_grain_W_per_m_K": {"a": 0.71, "b": 0.98, "c": 0.83}, "frequency_below_which_heat_is_carried_in_100_nm_grains_cm-1": {"50%": 59, "90%": 245}, "percent_of_heat_by_the_lowest_three_branches_in_100_nm_grains": 42, "lattice_thermal_diffusivity_mm2_per_s": 0.36, "isochoric_heat_capacity_MJ_per_m3_K": 2.46, "heat_carriers": {"median_free_path_nm": 2.1, "median_speed_km_per_s": 1.5, "median_lifetime_ps": 1.8, "percent_of_heat_capacity_that_carries_half_the_heat": 3.5}, "frequency_below_which_heat_is_carried_cm-1": {"50%": 51, "90%": 235}, "percent_of_heat_by_frequency_cm-1": {"0 to 50": 49, "50 to 100": 20, "100 to 150": 9, "150 to 200": 8, "200 to 250": 5, "250 to 300": 3, "300 to 350": 1, "over 350": 5}, "percent_of_heat_by_branch": {"1": 15, "2": 23, "3": 8, "4": 2, "5": 3, "6": 1, "7 to 48": 48}, "modes_that_carry_the_most_heat": [{"branch": 3, "at": "q = (0, 1/7, 0)", "equivalent_wavevectors": 2, "frequency_cm-1": 35, "speed_km_per_s": 5.1, "lifetime_ps": 5.6, "percent_of_heat": 3.2}, {"branch": 2, "at": "q = (1/9, 1/7, 1/9)", "equivalent_wavevectors": 8, "frequency_cm-1": 21, "speed_km_per_s": 1.8, "lifetime_ps": 12, "percent_of_heat": 2.6}, {"branch": 2, "at": "q = (0, 1/7, 0)", "equivalent_wavevectors": 2, "frequency_cm-1": 12, "speed_km_per_s": 1.8, "lifetime_ps": 31, "percent_of_heat": 2.2}, {"branch": 2, "at": "q = (0, 1/7, 1/9)", "equivalent_wavevectors": 4, "frequency_cm-1": 19, "speed_km_per_s": 2.3, "lifetime_ps": 11, "percent_of_heat": 2.2}, {"branch": 2, "at": "q = (1/9, 1/7, 0)", "equivalent_wavevectors": 4, "frequency_cm-1": 18, "speed_km_per_s": 1.9, "lifetime_ps": 14, "percent_of_heat": 1.8}, {"branch": 2, "at": "q = (0, 0, 1/9)", "equivalent_wavevectors": 2, "frequency_cm-1": 12, "speed_km_per_s": 1.7, "lifetime_ps": 28, "percent_of_heat": 1.8}, {"branch": 3, "at": "q = (1/9, 0, 0)", "equivalent_wavevectors": 2, "frequency_cm-1": 27, "speed_km_per_s": 3.4, "lifetime_ps": 5.8, "percent_of_heat": 1.5}, {"branch": 2, "at": "q = (1/9, 0, 0)", "equivalent_wavevectors": 2, "frequency_cm-1": 9, "speed_km_per_s": 1.5, "lifetime_ps": 26, "percent_of_heat": 1.3}], "heat_capacity_weighted_anharmonic_linewidth_percent_of_frequency": 6.8, "cubic_forces_at_classical_thermal_displacements_percent_of_harmonic": 20, "four_phonon_percent_of_heat_carrying_phonons_scattering": 32, "tunnelling_percent_of_conductivity": 38}, "ground_state": {"method": "r²SCAN", "program": "dft", "energy_above_hull_meV_per_atom": 89, "magnetic_order": "none"}, "notes_on_the_results": {"notes": ["The conductivity would be 43% higher without four-phonon scattering, and unchanged in the relaxation-time approximation.", "Our own correction for the longest sound waves, which phono3py's mesh samples poorly, gives 6% of the conductivity.", "Tunnelling isn't calculated again for the mean values without four-phonon scattering, with one isotope of each element and in grains, but is held at 0.33 W/(m K).", "By the fitted force constants, the lowest optical mode at Γ is 39 cm⁻¹, with 86% of its kinetic energy on Ag; and the lowest mode of the waves that double the cell, at q = (0, 1/2, 0), is 29 cm⁻¹, moving the atoms mostly along a, with 71% of its kinetic energy on Ag, 19% on Ga and 10% on O. Under 40 cm⁻¹ the fit can be off by tens of cm⁻¹, and can hide a weak instability.", "At 300 K its phonons are strongly damped. Heat then also shifts their frequencies, which is left out, and can change the value by a third or more.", "A separate calculation of its harmonic spectrum, by frozen waves, found no imaginary mode at its own wavevectors.", "The remaining notes are on the crystal's structure and ground state.", "The crystal lies 89 meV per atom above another structure of this formula, one from the Materials Project in space group P6_3/mmc."]}, "run_times": {"this_property": ["Drawing of randomly displaced supercells: 2 s on 4 vCPUs (Intel Xeon).", "r²SCAN single point, 90 runs: from 10 s (48 atoms, 12 k-points) to 48 s (80 atoms, 18 k-points) on 16 vCPUs (AMD EPYC), summing to 31 min.", "r²SCAN DFPT permittivity and Born charges with their ground state (16 atoms, 96 k-points, 567-point k-mesh for the density and further k-points of its own for the field's response): 4.5 min on 16 vCPUs (AMD EPYC).", "phono3py and FourPhonon, phonon Boltzmann transport with three-phonon scattering and randomly sampled four-phonon processes, after a fit of force constants to given forces (16 atoms, 567 three-phonon q-points): 3.0 min on 16 vCPUs (AMD EPYC).", "Together these used 10 vCPU-hours."]}}